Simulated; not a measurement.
{"property": "XPS core-level shifts at a defect", "host": "bixbyite In₂O₃", "formula": "In2O3", "space_group": "Ia-3", "defect": "Ga on a site of In next to an interstitial F", "symbol": "Ga_In–F_i(-1)", "charge": -1, "series": ["Core-level shifts of F in bixbyite In₂O₃", "Core-level shifts of Ga in bixbyite In₂O₃", "Core-level shifts of the host's atoms around a guest on a site of In next to an interstitial F in bixbyite In₂O₃"], "method": "Every value is calculated by DFT, and not measured, in the plane-wave PAW program VASP 6.6.1. The cell has 160 sites, on a lattice from r²SCAN in our DFT code, with one mean-value k-point, a cutoff of 410 eV, a finer grid for the density than usual and the PAW files F, Ga_d_GW, In_d and O. The start is the lowest state of this charge in an earlier search of many sites, shapes and spins, in r²SCAN and HSE06. Its relaxation is in the meta-GGA r²SCAN, as a closed shell. That state's bonds, charges and core levels are used to choose at most three atoms, within 5.5 Å of the defect. On that structure, r²SCAN, the screened hybrid HSE06 and the GGA PBEsol give each one's binding energy as the difference of two total energies (ΔSCF), without and with a whole core hole. Its electron leaves the cell, the valence electrons relax, and the atoms and the other core electrons are held. The hole has no spin, and there is no spin–orbit coupling. Such an energy holds a constant of the PAW file, so only its shift is given, from a reference in the same supercell. Our own code aligns each cell with the perfect one by its far atoms' core levels, and takes out the potential of a charged defect's images, as Kumagai and Oba's point charges (Phys. Rev. B 89, 195205) in the crystal's calculated static permittivity. Bader charges are from critic2, with the smooth valence density summed in the whole density's basins, so they can differ from all-electron ones. The warm-ups start from neutral atoms' density, which in a charged cell draws a harmless warning from VASP's mixer (BRMIX).", "definitions": "A positive shift is to a higher binding energy. It's that between two peaks of one sample, with one Fermi level, in the limit of few defects. A defect that moves the Fermi level also moves all the peaks together, which isn't counted. A charged defect's own potential is counted, with no screening by free carriers or by a nearby defect of the other sign. The initial-state part is from the Kohn–Sham core level in the ground state, and the screening part is the rest, which is negative where the electrons screen the hole better than at the reference. The final state is the one that an SCF with a closed shell reached, and there are no satellites, widths or intensities. Few atoms lie beside a dilute defect, so a shift doesn't show that its peak could be seen. A small v is a vacancy.", "lab_check": "This method missed its lab check, whose mark was a mean miss of 25%. On 36 shifts of a host's atom with one or two known bonds changed, r²SCAN's mean miss was 0.63 eV, or 56% of the measured shifts' mean size (59% in HSE06 and 52% in PBEsol). Of the 34 that were measured at 0.3 eV or more, it gave 33 the right sign and 1 almost no shift, but it gave the smaller shift of Si–H in silicon the wrong sign. All are lines of O, C, Si, Ge or As, so no metal's line was checked, and none was measured at a lone defect in a bulk crystal. They are of the same bond at a surface, at an interface or in a film, where its strain, screening and charge differ. Our shift was too large in 13 of the 14 where our defect was charged (mostly O–H), and too small in 15 of the 22 where it was neutral. On 6 shifts between two forms of a guest, mostly in heavily doped or implanted samples, r²SCAN's mean miss was 2.55 eV (89%), with every sign right. Most of that miss is from two shifts in SiO₂ between forms of opposite charge, which it made about 2.5 times too large.", "known_error": "In our tests in r²SCAN, a cell about twice as large moved 35 shifts at 16 charged defects by a mean 0.02 eV (1.5% of their mean size) and at most 0.08, and 12 shifts at 6 neutral ones by a mean 0.04 eV (6%) and at most 0.15, at a deep defect in silicon. A cutoff of 600 eV with harder PAW files for the light elements moved 20 shifts by a mean 0.01 eV (0.7%). Like atoms' core levels in the perfect cells differ by up to 0.04 eV, and mostly by under 0.01, so a shift of under 0.1 eV means little. Searching 61 defects again, with three times the random moves, found a lower state at 7 of their 183 stable charges (4%).", "lines": [{"line": "F 1s", "atom": "F1", "which": "the defect's own F", "neighbours_in_r²SCAN": "4 In at 2.19 to 2.56 Å and 6 O at 2.44 to 2.62 Å", "Bader_charge_in_r²SCAN_e": -0.81, "against": "the line of F_O(+1) in the same crystal", "shift_eV": {"r²SCAN": -2.06, "HSE06": -2.1, "PBEsol": -1.88}, "agreement_between_methods": "The three methods agree on the sign. They span 0.22 eV, or 11% of their mean size.", "parts_in_r²SCAN_eV": {"initial_state": -2.23, "screening": 0.17}, "alignment_and_images_included_in_r²SCAN_eV": -0.6, "reference_sites_in_r²SCAN": [{"neighbours": "4 In at 2.23 to 2.42 Å and 5 O at 2.75 to 2.84 Å", "Bader_charge_e": -0.81}]}, {"line": "Ga 2p", "atom": "Ga2", "which": "the defect's own Ga", "neighbours_in_r²SCAN": "6 O at 1.92 to 2.08 Å", "Bader_charge_in_r²SCAN_e": 1.96, "against": "the line of Ga_In(0) in the same crystal", "shift_eV": {"r²SCAN": -0.45, "HSE06": -0.46, "PBEsol": -0.43}, "agreement_between_methods": "The three methods agree on the sign. They span 0.03 eV, or 7% of their mean size.", "parts_in_r²SCAN_eV": {"initial_state": -0.46, "screening": 0.01}, "alignment_and_images_included_in_r²SCAN_eV": -0.24, "reference_sites_in_r²SCAN": [{"neighbours": "6 O at 2.05 Å", "Bader_charge_e": 1.96}]}, {"line": "O 1s", "atom": "O3", "which": "the O whose bonds the defect changes most, or one of several such, which is on or near a site of its own, 1.9 Å from the nearest part of the defect", "neighbours_in_r²SCAN": "1 Ga at 1.92 Å, 3 In at 2.18 to 2.37 Å and 1 F at 2.47 Å", "Bader_charge_in_r²SCAN_e": -1.29, "against": "the line of O in the perfect crystal", "shift_eV": {"r²SCAN": -0.77, "HSE06": -0.79, "PBEsol": -0.71}, "agreement_between_methods": "The three methods agree on the sign. They span 0.08 eV, or 11% of their mean size.", "parts_in_r²SCAN_eV": {"initial_state": -0.87, "screening": 0.1}, "alignment_and_images_included_in_r²SCAN_eV": -0.31, "reference_sites_in_r²SCAN": [{"neighbours": "4 In at 2.13 to 2.23 Å", "Bader_charge_e": -1.29}]}], "structure_in_r²SCAN": {"shape": "One F lies between the sites, with 4 In at 2.19 to 2.56 Å and 6 O at 2.44 to 2.62 Å. One Ga lies on a 6-fold site of In, with 6 O at 1.92 to 2.08 Å. Those two atoms are 4.14 Å apart. The site of In that holds Ga is of kind 1 of 2, which has 6 O at 2.18 Å in the perfect crystal.", "largest_force_eV_per_Å": 0.04, "nearest_and_most_shifted_atoms": {"columns": "atom, x, y and z (Å from the defect's middle), Bader charge (e), and initial-state shift (eV; F 1s, Ga 2p, In 3d and O 1s) from its own site in the perfect crystal, or for one of the defect's own atoms from its reference", "rows": ["F1 0.765 1.765 -0.762 -0.81 -2.23", "Ga2 -0.765 -1.765 0.762 +1.96 -0.46", "O3 0.000 -0.577 -0.535 -1.29 -0.87", "O4 -1.613 -3.072 2.044 -1.29 -0.23", "O5 -2.066 -2.652 -0.583 -1.29 -0.36", "O6 0.543 -0.862 2.091 -1.29 -0.40", "O7 -2.104 -0.452 1.654 -1.29 -0.38", "O8 0.590 -3.093 -0.095 -1.29 -0.45", "In9 -0.719 0.816 -2.068 +1.99 -0.38", "In10 1.733 0.456 0.710 +1.98 -0.40", "In11 2.107 3.279 -1.732 +1.98 -0.37", "O12 3.098 1.972 -0.093 -1.28 -0.82", "O13 0.621 2.487 -3.084 -1.28 -0.85", "In14 -0.687 3.274 0.709 +1.97 -0.16", "O15 -1.808 1.914 -0.587 -1.28 -0.46", "O16 0.709 1.976 1.822 -1.28 -0.40", "O17 0.602 4.383 -0.671 -1.28 -0.41", "In18 -0.763 3.367 -4.367 +1.94 -0.42", "In19 4.387 3.367 0.781 +1.94 -0.41"]}, "references": {"F_O(+1)": "One F lies on a 4-fold site of O, with 4 In at 2.23 to 2.42 Å and 5 O at 2.75 to 2.84 Å.", "Ga_In(0)": "One Ga lies on a 6-fold site of In, with 6 O at 2.05 Å. The site of In that holds Ga is of kind 1 of 2, which has 6 O at 2.18 Å in the perfect crystal."}, "primitive_cell_Å": ["5.0785 5.0785 5.0785", "5.0785 -5.0785 -5.0785", "-5.0785 5.0785 -5.0785"], "supercell_matrix": [[-1, 1, 0], [-1, -1, -2], [-1, -2, -1]], "nearest_image_Å": 14.4}, "run_times": ["r²SCAN relaxation in VASP, with core levels and a triplet's single point, 3 runs (160 to 161 atoms): 1,170 to 1,277 s each on 16 vCPUs (AMD EPYC).", "r²SCAN relaxation of the perfect cell in VASP, with core levels (160 atoms): 517 s on 16 vCPUs (AMD EPYC).", "r²SCAN single point in VASP, and its Bader charges in critic2, 4 runs (160 to 161 atoms): 512 to 1,088 s each on 16 vCPUs (AMD EPYC, Intel Xeon).", "r²SCAN single points without a core hole and with each, in VASP, from a semilocal warm-up, 4 runs (160 to 161 atoms): 699 to 2,640 s each on 16 vCPUs (AMD EPYC, Intel Xeon).", "HSE06 single point without a core hole, in VASP, from a semilocal warm-up, 4 runs (160 to 161 atoms): 2,086 to 4,139 s each on 16 vCPUs (AMD EPYC, Intel Xeon).", "HSE06 single point with a core hole, in VASP, from a semilocal warm-up, 6 runs (160 to 161 atoms): 1,771 to 3,528 s each on 16 vCPUs (AMD EPYC, Intel Xeon).", "PBEsol single points without a core hole and with each, in VASP, from a semilocal warm-up, 4 runs (160 to 161 atoms): 411 to 1,119 s each on 16 vCPUs (AMD EPYC, Intel Xeon).", "PBEsol single point without a core hole, in VASP, from a semilocal warm-up (160 atoms): 293 s on 16 vCPUs (Intel Xeon)."]}